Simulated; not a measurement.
{"formula": "TaNi4Cu", "space_group": "F-43m", "property": "orbital make-up of the electronic states", "method": {"name": "r²SCAN, with Löwdin's projections of the states", "program": "our DFT code", "known_error": "In our tests on 61 crystals, our DFT code and VASP agreed within 0.05 eV on a centre and 1 point on a share nine times in ten, but another choice of orbitals often changes a share by 10 to 60% of itself, and typically moves a centre by 0.1 eV, or by 0.3 for an early metal's d and 0.7 for a metal's p."}, "notes": ["Our DFT code projects the states on free atoms' orbitals, made orthogonal by Löwdin's method, and our own script averages over energy, so counts and shares are approximate.", "A shell's centre is the mean energy of the middle 80% of its filled states, over all its element's atoms, and its marks are the means around their 10% and 90% points. Its count includes its share of the bonds, so a formally empty shell has one too.", "Energies are from the Fermi level, and states are counted down to −12 eV, or −17 for Ta 5d. A shell may have gaps between its marks, so its centre is a mean and needn't be a level. Weight in a distant band can pull a mark far out, and the centre too.", "Densities of states are of both spins, and are converged to about 5%, except beside narrow peaks and in dips. Those at the Fermi level are averaged over about 0.1 eV, so beside a steep edge they take in its tail.", "The rest of the states lies in shells that aren't named, such as most elements' outer s, or in no orbital, as between the atoms. Most metals' empty p shells aren't projected on, so their neighbours' counts and shares take in part of that weight.", "These states are calculated without spin–orbit coupling, which would split Ta 5d."], "structure": {"cell": {"a": 6.553}, "sites": [["Ta", "4a", 0, 0, 0], ["Ni", "16e", 0.6245, 0.6245, 0.6245], ["Cu", "4c", 0.25, 0.25, 0.25]], "relaxed_in": "r²SCAN", "starting_structure": "a calculated one from the Alexandria database"}, "values": {"filled_shells": {"Ta 5d": {"electrons_per_atom": 4.1, "centre_eV": -3.27, "lower_mark_eV": -5.5, "upper_mark_eV": -1.1}, "Ni 3d": {"electrons_per_atom": 8.8, "centre_eV": -2.38, "lower_mark_eV": -4.3, "upper_mark_eV": -0.8}, "Cu 3d": {"electrons_per_atom": 9.7, "centre_eV": -3.2, "lower_mark_eV": -4.5, "upper_mark_eV": -1.8}}, "states_at_the_fermi_level_per_eV_per_atom": 0.62, "mean_states_per_eV_per_atom_in_ranges_from_the_fermi_level": {"−1.5 to 0 eV": 1.48, "−0.3 to 0 eV": 0.66, "0 to 0.3 eV": 0.67, "0 to 1.5 eV": 0.57}, "shares_at_the_fermi_level_percent": {"Ni 3d": 69, "Ta 5d": 13, "Cu 3d": 2, "the rest": 16}, "states_at_the_fermi_level_per_eV_per_atom_of_its_element": {"Ta 5d": 0.47, "Ni 3d": 0.64, "Cu 3d": 0.08}}, "ground_state": {"method": "r²SCAN", "program": "our DFT code", "energy_above_hull_meV_per_atom": 40, "magnetic_order": "none"}, "notes_on_the_results": {"notes": ["Within 1.5 eV of the Fermi level the density of states, per eV and atom and averaged over about 0.1 eV, is highest (3.09) at −1.25 eV. It stays above half of that from −1.48 to −0.88 eV. Within 1.5 eV of the Fermi level it is lowest (0.27) at +1.20 eV."]}, "run_times": {"this_property": ["Our DFT code, r²SCAN single point with density of states (6 atoms, 9×9×9 k-mesh, 17×17×17 k-mesh for the density of states): 31 s on 4 vCPUs (AMD EPYC)."]}}